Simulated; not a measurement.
{"formula": "TaW3Mo4", "space_group": "Pmmm", "property": "plasma frequency and Fermi velocity", "method": {"name": "r²SCAN", "program": "The DFT code and BoltzTraP2 26.3.1", "known_error": "In our tests on 28 metals, its plasma frequencies missed the measured ones by 13% in the median and were mostly too high, most of all in the magnets Fe and FeSn, at 1.7 and 2.6 times the measured."}, "notes": ["BoltzTraP2 interpolated the bands from 4950 irreducible k-points. The sums over the Fermi surface are at 300 K, without spin–orbit coupling. The plasma frequency is Drude's, unscreened. All electrons are taken to have one mean free path λ, which isn't calculated. Correlations that make electrons heavier are left out."], "values": {"plasma_frequency_eV": 7.06, "rms_fermi_velocity_1e5_m_per_s": 8.49, "resistivity_times_mean_free_path_1e-16_ohm_m2": 8.72, "lowest_plasma_frequency_eV": 7.0, "highest_plasma_frequency_eV": 7.11, "resistivity_times_mean_free_path_along_best_axis_1e-16_ohm_m2": 8.56, "resistivity_times_mean_free_path_along_worst_axis_1e-16_ohm_m2": 8.85}, "structure": {"cell": {"a": 3.176, "b": 4.485, "c": 8.976}, "sites": [["Ta", "1a", 0, 0, 0], ["W", "1c", 0, 0, 0.5], ["W", "2r", 0, 0.5, 0.2511], ["Mo", "1f", 0.5, 0.5, 0], ["Mo", "1h", 0.5, 0.5, 0.5], ["Mo", "2s", 0.5, 0, 0.2547]], "relaxed_in": "r²SCAN", "starting_structure": "a calculated one from the Alexandria database"}, "ground_state": {"method": "r²SCAN", "program": "dft", "energy_above_hull_meV_per_atom": 1, "magnetic_order": "none"}, "notes_on_the_results": {"notes": ["The plasma frequency is 7.11 eV along a, 7.07 along b and 7.00 along c, with a root mean square of 7.06. On their own k-mesh, these sums have 0.42 states per eV and atom at the Fermi level.", "The resistivity times λ is 8.56 × 10⁻¹⁶ Ω m² along a, 8.74 along b and 8.85 along c, with a harmonic mean of 8.72."]}, "run_times": {"this_property": ["r²SCAN single point with band energies (8 atoms, 324 k-points, bands at 115 k-points): 19 s on 4 vCPUs (AMD EPYC).", "r²SCAN single point with band energies, 12 runs (8 atoms, 324 k-points): from 10 s (bands at 276 k-points) to 20 s (bands at 1,238 k-points) on 16 vCPUs (AMD EPYC), summing to 2.9 min.", "BoltzTraP2, band interpolation and Boltzmann transport, 4 runs (8 atoms): from 16 s (9 bands, 115 irreducible k-points) to 32 s (12 bands, 1,815 irreducible k-points) on 4 vCPUs (Intel Xeon), summing to 92 s.", "BoltzTraP2, band interpolation and Boltzmann transport (8 atoms, 13 bands, 4,950 irreducible k-points): 67 s on 32 vCPUs (AMD EPYC).", "Together these used 89 vCPU-minutes."]}}